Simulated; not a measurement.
{"subject": "A step of wet etching: the Si–H bond of SiH(GeH₃)F–H, attacked in water by OH⁻, with 3 further water molecules", "context": "The cluster is a free molecule that stands for one site of SiGe, with no lattice to hold it. The etchant is met in TMAH, KOH and ammonia baths. Clusters and etchants are crossed systematically, so this needn't be a workable etch, and one step's rate isn't a film's etch rate.", "cluster_smiles": "F[SiH:1]([GeH3])[H:2]", "etchant_smiles": "[OH-:3]", "numbered_atoms": "1 is the centre, 2 leaves it, and 3 or an atom like it attacks. Protons on N, O, S and halogens are free to move, so the names are of the starting forms.", "total_charge": -1, "method": {"search": "A learned potential (OrbMol-v2), with a correction for the solvent that we fitted to DFT, searched at random for the complexes, intermediates and saddles, with protons passing directly or by way of the other molecules. It kept only paths on which the named etchant breaks the named bond, though a water may bind the centre too, and which leave the cluster's other bonds whole. So an attack by another of the molecules, on another bond or on a capping group may be faster. Most of that search ran on a quicker network that we taught to copy the potential, which then refined the lowest. All structures are closed shells, so no path by way of radicals, or of the solid's own electrons and holes, was searched.", "structures_and_vibrations": "B3LYP-D4 in PySCF, in a C-PCM continuum of water with SMD's radii (but at least 2 Å for metals), then converged the lowest candidates, followed each saddle downhill to both its ends by relaxations in short steps, and gave the vibrations, by differences of its forces. Its basis is def2-SVP on H to F, and def2-TZVP on heavier atoms without the main groups' f functions, with diffuse functions on N, chalcogens and halogens. Every structure, vibration and energy here is from DFT or beyond. ", "energies": "Final energies are single points by PySCF, in the def2-TZVPD basis with density fitting, in SMD's continuum of water at 25 °C, with SMD18's radii for Br and I and at least 2 Å for each metal. Elements past Kr have def2's scalar-relativistic core potentials, and there is no other relativity, no spin–orbit coupling and no counterpoise correction. The second continuum is C-PCM, with 1.2 times the van der Waals radii (1.32 Å for H, and at least 2.4 Å for metals) and no surface tensions. The values in a vacuum are on the same structures. There most ions with two or more negative charges don't bind their last electrons, which only the basis holds in. CCSD(T) is a composite estimate of its basis limit in a vacuum, with ωB97M-V's solvation energy added: Hartree–Fock in quadruple zeta, MP2's correlation extrapolated from triple and quadruple zeta (both by PySCF), and Psi4's DLPNO-CCSD(T) less its local MP2 in triple zeta, with its normal cut-offs, but for a tight one on pairs and looser ones on triples. The bases are jun-cc-pV(n+d)Z for H, B to F and Al to Cl, cc-pwCVnZ for the d block, and aug-cc-pwCVnZ less its highest diffuse shell for the heavier p block, with core potentials from Cu on. The d block's outer cores and the heavier p block's d shells are correlated, and other cores are frozen. On 14 small reactions of ours, the local approximation was 0.014 eV (0.6% of their mean size) from canonical CCSD(T) on average, and at most 0.04 eV (3%), and bound every complex a little too weakly.", "charges_and_bond_orders": "Charges, Wiberg's bond orders (both in intrinsic atomic orbitals) and frontier levels are ωB97M-V's in SMD. Atoms are numbered by their lines in that point's own structure, and angles are in degrees.", "free_energies": "A free energy adds to each method's energy the zero-point and thermal terms of a rigid rotor and harmonic oscillator, with Grimme's free-rotor entropy for soft modes, at 1 mol/L. Each state is the lowest arrangement that was found for it, with no symmetry number or entropy of conformers, so values are for one bond. Changes of conformer and of hydrogen bonds, the moves of protons away from an intermediate's centre or within the reactants' and products' complexes, and a metal's uptake of water are all taken to be fast.", "barriers_and_rates": "The barrier is the largest rise in free energy along the path, from the separate reactants, their complex, or any intermediate that is reached before that rise's top. B3LYP-D4, with estimated thermal terms, judges which minima off the path are so reached. But where such a minimum seemed deep enough to raise the barrier, and its way in lay within about 30 kJ/mol of that top, ωB97M-V at 25 °C settles it for all methods. Every method's barrier is along the path that is lowest by ωB97M-V, which needn't be its own lowest. Rates are Eyring's, with no tunnelling or recrossing. The continuum is that of pure water at 25 °C at every temperature, which is a rough stand-in for a hot or concentrated bath, and its own entropy is counted in the energy. Bringing molecules together costs a gas's entropy here, so a barrier from the separate reactants probably grows too fast with temperature, by roughly 15 kJ/mol in 100 K, and these rates give no reliable activation energy."}, "known_errors": "These calculations missed their check against measurements, in every method. On 31 measured rates of molecules in water, ωB97M-V's barriers are 13 kJ/mol (17%) off on average, which is over a hundredfold in rate. It orders 49 of 53 clearly different pairs of molecules' rates rightly, but its differences are about as far off as the measured ones are large. Against 19 etch rates of Si, Ge and their compounds, each taken as one site's barrier, it's 27 kJ/mol (30%) off, and orders only 16 of 21 clear pairs rightly, so it doesn't predict selectivities. Its 22 activation energies are 30 kJ/mol (51%) too low on average. No molecule tested an oxidation, fluoride's attack on Si, or any bond of Si or Ge but Si–O, and nothing tested HfO₂, ZrO₂, a low-k film or any III–V compound but AlN. For Si–Si and Si–H bonds, ωB97M-V's barriers are 4 kJ/mol (5%) off on average against five etch rates of silicon, in baths with no oxidant. Water's own path also runs in such a bath, so a barrier above water's doesn't mean that this etchant slows the step. In our own tests, three new searches in place of the one, with an earlier and less thorough way of following them up, moved 102 barriers by 4 kJ/mol (6%) on average, 13 of them by over 10, and by at most 26. Converging and vibrating the structures again in a triple-zeta basis on every atom moved 21 smaller cases' barriers by 1.2 kJ/mol (1.4%) on average, and by at most 4. The forces leave out the grid's response. Adding it, on a finer grid, moved 34 structures' free energies by 0.3 kJ/mol on average (0.4% of a typical barrier), and by at most 3.", "separate_reactants": {"about": "The zero of every level is the cluster alone at 1 mol/L, and the etchant together with its waters at 1 mol/L, each in the continuum.", "cluster": {"centre": "Si2", "centre's_charge": 0.96, "centre's_neighbours": [{"atoms": "Si2–H4", "group": "H, which leaves", "length_ang": 1.482, "bond_order": 0.92, "charge": -0.16}, {"atoms": "Si2–F1", "group": "F", "length_ang": 1.641, "bond_order": 0.6, "charge": -0.6, "hydrogen_bonds_accepted": 0, "angle_from_the_leaving_atom": 106}, {"atoms": "Si2–Ge3", "group": "GeH₃", "length_ang": 2.388, "bond_order": 0.97, "charge": 0.2, "angle_from_the_leaving_atom": 113}, {"atoms": "Si2–H5", "group": "H", "length_ang": 1.482, "bond_order": 0.92, "charge": -0.16, "angle_from_the_leaving_atom": 110}], "highest_filled_eV": -10.091, "lowest_empty_eV": 0.988}, "etchant_with_its_waters": {"molecules": "OH⁻ + 3 H₂O", "highest_filled_eV": -9.85}}, "mechanism": "associative: the centre takes a new group, and the bond breaks afterwards", "lowest_path_found": [{"point": "the reactants' complex", "molecules": "GeSiH₅F + OH⁻ + 3 H₂O", "free_energy_at_25_C_kJ_per_mol": {"ωB97M-V": 33.5, "PBE0-D3(BJ)": 33.2, "r²SCAN-D4": 32.2, "LC-ωPBE-D3(BJ)": 35.1, "CCSD(T)": 34.4, "ωB97M-V in C-PCM": 43.8}, "energy_without_thermal_terms_by_ωB97M-V_kJ_per_mol": -19.5, "centre": "Si2", "centre's_charge": 0.94, "centre's_neighbours": [{"atoms": "Si2–H4", "group": "H, which leaves", "length_ang": 1.48, "bond_order": 0.92, "charge": -0.15}, {"atoms": "Si2–F1", "group": "F", "length_ang": 1.644, "bond_order": 0.6, "charge": -0.59, "hydrogen_bonds_accepted": 1, "angle_from_the_leaving_atom": 106}, {"atoms": "Si2–Ge3", "group": "GeH₃", "length_ang": 2.388, "bond_order": 0.98, "charge": 0.2, "angle_from_the_leaving_atom": 114}, {"atoms": "Si2–H9", "group": "H", "length_ang": 1.483, "bond_order": 0.92, "charge": -0.16, "angle_from_the_leaving_atom": 110}], "imaginary_modes_counted_as_real_per_cm": ["10i"]}, {"point": "held point 1", "what": "No lower saddle was found for this part, in which Si2–O5 forms and H14 moves from O5 to O6. In its place this is the structure relaxed with Si2–O5 held apart, from which DFT falls to the bonded side when it's let go.", "force_left_on_that_bond_eV_per_ang": 0.06, "free_energy_at_25_C_kJ_per_mol": {"ωB97M-V": 30.3, "PBE0-D3(BJ)": 31.6, "r²SCAN-D4": 30.0, "LC-ωPBE-D3(BJ)": 31.9, "CCSD(T)": 32.3, "ωB97M-V in C-PCM": 38.5}, "energy_without_thermal_terms_by_ωB97M-V_kJ_per_mol": -23.9, "note": "By ωB97M-V, with the thermal terms, it lies under a neighbouring minimum, and so is no barrier from that side.", "centre": "Si2", "centre's_charge": 0.95, "centre's_neighbours": [{"atoms": "Si2–H4", "group": "H, which leaves", "length_ang": 1.478, "bond_order": 0.92, "charge": -0.16}, {"atoms": "Si2–F1", "group": "F", "length_ang": 1.646, "bond_order": 0.59, "charge": -0.6, "hydrogen_bonds_accepted": 0, "angle_from_the_leaving_atom": 105}, {"atoms": "Si2–Ge3", "group": "GeH₃", "length_ang": 2.391, "bond_order": 0.97, "charge": 0.2, "angle_from_the_leaving_atom": 115}, {"atoms": "Si2–O5", "group": "OH₂", "length_ang": 3.368, "bond_order": 0.04, "charge": -0.87, "hydrogen_bonds_accepted": 0, "angle_from_the_leaving_atom": 70}, {"atoms": "Si2–H9", "group": "H", "length_ang": 1.481, "bond_order": 0.92, "charge": -0.16, "angle_from_the_leaving_atom": 111}], "other_imaginary_modes_counted_as_real_per_cm": ["34i"]}, {"point": "intermediate 1", "what": "an adduct", "molecules": "GeSiH₆OF⁻ + 3 H₂O", "free_energy_at_25_C_kJ_per_mol": {"ωB97M-V": -24.3, "PBE0-D3(BJ)": -16.2, "r²SCAN-D4": -19.4, "LC-ωPBE-D3(BJ)": -19.2, "CCSD(T)": -17.7, "ωB97M-V in C-PCM": -31.3}, "energy_without_thermal_terms_by_ωB97M-V_kJ_per_mol": -94.0, "centre": "Si2", "centre's_charge": 0.96, "centre's_neighbours": [{"atoms": "Si2–H4", "group": "H, which leaves", "length_ang": 1.486, "bond_order": 0.89, "charge": -0.2}, {"atoms": "Si2–F1", "group": "F", "length_ang": 1.848, "bond_order": 0.36, "charge": -0.67, "hydrogen_bonds_accepted": 1, "angle_from_the_leaving_atom": 87}, {"atoms": "Si2–Ge3", "group": "GeH₃", "length_ang": 2.41, "bond_order": 0.92, "charge": 0.12, "angle_from_the_leaving_atom": 122}, {"atoms": "Si2–O5", "group": "OH", "length_ang": 1.807, "bond_order": 0.52, "charge": -0.92, "hydrogen_bonds_accepted": 1, "angle_from_the_leaving_atom": 88}, {"atoms": "Si2–H9", "group": "H", "length_ang": 1.49, "bond_order": 0.9, "charge": -0.2, "angle_from_the_leaving_atom": 120}]}, {"point": "held point 2", "what": "No clearly lower saddle was found for this part, in which Si2–H4 breaks. So B3LYP-D4 held that bond at a series of lengths, and relaxed each structure from its neighbour, starting from an arrangement that the learned potential had searched for. This is that scan's highest point.", "scan's_lengths_ang": [1.58, 1.71, 1.87, 2.03, 2.2, 2.36, 2.53, 2.69, 2.85, 3.01], "scan's_B3LYP-D4_energies_above_a_minimum_with_the_bond_whole_kJ_per_mol": [23.3, 26.5, 46.2, 54.1, 60.4, 64.8, 67.5, 69.3, 70.4, 71.1], "free_energy_at_25_C_kJ_per_mol": {"ωB97M-V": 20.3, "PBE0-D3(BJ)": 18.9, "r²SCAN-D4": 13.3, "LC-ωPBE-D3(BJ)": 25.5, "CCSD(T)": 30.4, "ωB97M-V in C-PCM": 19.0}, "energy_without_thermal_terms_by_ωB97M-V_kJ_per_mol": -25.9, "centre": "Si2", "centre's_charge": 1.31, "centre's_neighbours": [{"atoms": "Si2–H4", "group": "H, which leaves", "length_ang": 3.008, "bond_order": 0.06, "charge": -0.49}, {"atoms": "Si2–F1", "group": "F", "length_ang": 1.64, "bond_order": 0.59, "charge": -0.6, "hydrogen_bonds_accepted": 0, "angle_from_the_leaving_atom": 175}, {"atoms": "Si2–Ge3", "group": "GeH₃", "length_ang": 2.391, "bond_order": 0.92, "charge": 0.14, "angle_from_the_leaving_atom": 71}, {"atoms": "Si2–O5", "group": "OH", "length_ang": 1.637, "bond_order": 0.79, "charge": -0.94, "hydrogen_bonds_accepted": 0, "angle_from_the_leaving_atom": 83}, {"atoms": "Si2–H9", "group": "H", "length_ang": 1.481, "bond_order": 0.86, "charge": -0.21, "angle_from_the_leaving_atom": 74}], "other_imaginary_modes_counted_as_real_per_cm": ["66i"]}, {"point": "intermediate 2", "what": "an intermediate with the bond broken and a new group on the centre", "molecules": "GeSiH₅OF + H⁻ + 3 H₂O", "free_energy_at_25_C_kJ_per_mol": {"ωB97M-V": 12.6, "PBE0-D3(BJ)": 8.4, "r²SCAN-D4": 3.8, "LC-ωPBE-D3(BJ)": 16.6, "CCSD(T)": 18.4, "ωB97M-V in C-PCM": 18.3}, "energy_without_thermal_terms_by_ωB97M-V_kJ_per_mol": -32.9, "centre": "Si2", "centre's_charge": 1.31, "centre's_neighbours": [{"atoms": "Si2–H4", "group": "H, which leaves", "length_ang": 3.462, "bond_order": 0, "charge": -0.45}, {"atoms": "Si2–F1", "group": "F", "length_ang": 1.64, "bond_order": 0.58, "charge": -0.6, "hydrogen_bonds_accepted": 0, "angle_from_the_leaving_atom": 101}, {"atoms": "Si2–Ge3", "group": "GeH₃", "length_ang": 2.393, "bond_order": 0.92, "charge": 0.14, "angle_from_the_leaving_atom": 86}, {"atoms": "Si2–O6", "group": "OH", "length_ang": 1.622, "bond_order": 0.85, "charge": -0.94, "hydrogen_bonds_accepted": 0, "angle_from_the_leaving_atom": 35}, {"atoms": "Si2–H9", "group": "H", "length_ang": 1.481, "bond_order": 0.88, "charge": -0.19, "angle_from_the_leaving_atom": 142}], "imaginary_modes_counted_as_real_per_cm": ["56i"]}, {"point": "saddle 1", "what": "Between the two ends of its descents, H14 moves from O6 to H4.", "unstable_mode_per_cm": "1055i", "that_mode_mostly_changes": ["H4–H14", "O6–H14"], "free_energy_at_25_C_kJ_per_mol": {"ωB97M-V": 9.8, "PBE0-D3(BJ)": 5.4, "r²SCAN-D4": -2.2, "LC-ωPBE-D3(BJ)": 14.1, "CCSD(T)": 14.6, "ωB97M-V in C-PCM": 16.6}, "energy_without_thermal_terms_by_ωB97M-V_kJ_per_mol": -28.6, "note": "By ωB97M-V, with the thermal terms, it lies under a neighbouring minimum, and so is no barrier from that side.", "centre": "Si2", "centre's_charge": 1.31, "centre's_neighbours": [{"atoms": "Si2–H4", "group": "H, which leaves", "length_ang": 3.386, "bond_order": 0, "charge": -0.39}, {"atoms": "Si2–F1", "group": "F", "length_ang": 1.646, "bond_order": 0.57, "charge": -0.61, "hydrogen_bonds_accepted": 0, "angle_from_the_leaving_atom": 103}, {"atoms": "Si2–Ge3", "group": "GeH₃", "length_ang": 2.396, "bond_order": 0.91, "charge": 0.13, "angle_from_the_leaving_atom": 86}, {"atoms": "Si2–O6", "group": "OH", "length_ang": 1.608, "bond_order": 0.92, "charge": -0.99, "hydrogen_bonds_accepted": 0, "angle_from_the_leaving_atom": 34}, {"atoms": "Si2–H9", "group": "H", "length_ang": 1.485, "bond_order": 0.87, "charge": -0.2, "angle_from_the_leaving_atom": 142}], "other_changing_bonds": [{"atoms": "H4–H14", "length_ang": 1.075, "bond_order": 0.4}, {"atoms": "O6–H14", "length_ang": 1.167, "bond_order": 0.46}]}, {"point": "the products' complex", "molecules": "GeSiH₄OF⁻ + H₂ + 3 H₂O", "free_energy_at_25_C_kJ_per_mol": {"ωB97M-V": -99.3, "PBE0-D3(BJ)": -90.5, "r²SCAN-D4": -104.1, "LC-ωPBE-D3(BJ)": -91.4, "CCSD(T)": -101.4, "ωB97M-V in C-PCM": -106.8}, "energy_without_thermal_terms_by_ωB97M-V_kJ_per_mol": -138.3, "centre": "Si2", "centre's_charge": 1.31, "centre's_neighbours": [{"atoms": "Si2–H4", "group": "H₂, which leaves", "length_ang": 3.58, "bond_order": 0, "charge": 0.0}, {"atoms": "Si2–F1", "group": "F", "length_ang": 1.654, "bond_order": 0.56, "charge": -0.61, "hydrogen_bonds_accepted": 0}, {"atoms": "Si2–Ge3", "group": "GeH₃", "length_ang": 2.401, "bond_order": 0.89, "charge": 0.1}, {"atoms": "Si2–O5", "group": "O", "length_ang": 1.586, "bond_order": 1.0, "charge": -1.08, "hydrogen_bonds_accepted": 2}, {"atoms": "Si2–H9", "group": "H", "length_ang": 1.492, "bond_order": 0.84, "charge": -0.23}], "imaginary_modes_counted_as_real_per_cm": ["63i"]}], "barrier": {"at_25_C_kJ_per_mol": {"ωB97M-V": 44.6, "PBE0-D3(BJ)": 35.1, "r²SCAN-D4": 32.7, "LC-ωPBE-D3(BJ)": 44.7, "CCSD(T)": 48.1, "ωB97M-V in C-PCM": 50.3}, "range_over_the_methods_kJ_per_mol": 17.6, "that_range_as_percent_of_ωB97M-V's_barrier": 40, "by_ωB97M-V_it_runs": "from intermediate 1 to held point 2", "its_parts_by_ωB97M-V_kJ_per_mol": {"energy_in_a_vacuum": 64.8, "the_continuum": 3.3, "zero_point_energy": -19.3, "thermal_enthalpy": 0.9, "minus_T_times_entropy": -5.1}, "the_same_rise_by_the_structures'_B3LYP-D4_kJ_per_mol": 47.6}, "rates": [{"celsius": 25, "barrier_by_ωB97M-V_kJ_per_mol": 44.6, "log10_of_the_rate_per_second_with_1_mol_per_L_of_etchant": {"ωB97M-V": 5.0, "PBE0-D3(BJ)": 6.6, "r²SCAN-D4": 7.1, "LC-ωPBE-D3(BJ)": 5.0, "CCSD(T)": 4.4, "ωB97M-V in C-PCM": 4.0}}, {"celsius": 80, "barrier_by_ωB97M-V_kJ_per_mol": 44.2, "log10_of_the_rate_per_second_with_1_mol_per_L_of_etchant": {"ωB97M-V": 6.3, "PBE0-D3(BJ)": 6.7, "r²SCAN-D4": 6.8, "LC-ωPBE-D3(BJ)": 6.3, "CCSD(T)": 5.8, "ωB97M-V in C-PCM": 5.1}}], "another_path": {"mechanism": "associative: the centre takes a new group, and the bond breaks afterwards", "points": ["the reactants' complex", "held point 1", "intermediate 1", {"point": "saddle 2", "what": "Between the two ends of its descents, Si2–H4 breaks, H17 moves from O7 to H4 and H19 moves from O8 to O7.", "unstable_mode_per_cm": "899i", "that_mode_mostly_changes": ["O7–H17", "H4–H17"], "free_energy_at_25_C_kJ_per_mol": {"ωB97M-V": 37.6, "PBE0-D3(BJ)": 31.7, "r²SCAN-D4": 18.8, "LC-ωPBE-D3(BJ)": 41.7, "CCSD(T)": 45.5, "ωB97M-V in C-PCM": 26.1}, "energy_without_thermal_terms_by_ωB97M-V_kJ_per_mol": -22.2, "centre": "Si2", "centre's_charge": 1.21, "centre's_neighbours": [{"atoms": "Si2–H4", "group": "H₂, which leaves", "length_ang": 2.01, "bond_order": 0.25, "charge": -0.29}, {"atoms": "Si2–F1", "group": "F", "length_ang": 1.679, "bond_order": 0.51, "charge": -0.64, "hydrogen_bonds_accepted": 0, "angle_from_the_leaving_atom": 176}, {"atoms": "Si2–Ge3", "group": "GeH₃", "length_ang": 2.385, "bond_order": 0.92, "charge": 0.15, "angle_from_the_leaving_atom": 78}, {"atoms": "Si2–O8", "group": "OH", "length_ang": 1.664, "bond_order": 0.74, "charge": -0.92, "hydrogen_bonds_accepted": 1, "angle_from_the_leaving_atom": 87}, {"atoms": "Si2–H9", "group": "H", "length_ang": 1.481, "bond_order": 0.86, "charge": -0.2, "angle_from_the_leaving_atom": 80}], "other_changing_bonds": [{"atoms": "H4–H17", "length_ang": 0.982, "bond_order": 0.48}, {"atoms": "O7–H17", "length_ang": 1.281, "bond_order": 0.38}]}, "the products' complex"], "barrier_at_25_C_kJ_per_mol": {"ωB97M-V": 61.9, "PBE0-D3(BJ)": 47.9, "r²SCAN-D4": 38.2, "LC-ωPBE-D3(BJ)": 60.9, "CCSD(T)": 63.2, "ωB97M-V in C-PCM": 57.4}}, "net_reaction": {"about": "That bond's reaction with the neutral reagent, between separate molecules in the continuum with no explicit water, each at 1 mol/L but for water, which is pure. Against eight measured equilibria, ωB97M-V's net reactions are 28 kJ/mol (109%) too favourable for the four in which HF replaces a borate's OH, and 6 (47%) off on average for the rest.", "smiles": "F[SiH2][GeH3] + O >> O[SiH](F)[GeH3] + [H][H]", "free_energy_at_25_C_kJ_per_mol": {"ωB97M-V": -82.2, "PBE0-D3(BJ)": -74.9, "r²SCAN-D4": -87.5, "LC-ωPBE-D3(BJ)": -78.0, "CCSD(T)": -80.8, "ωB97M-V in C-PCM": -89.7}, "energy_without_thermal_terms_by_ωB97M-V_kJ_per_mol": -70.1}, "other_saddles_or_held_points": {"about": "These are the structures' own B3LYP-D4 energies, with no thermal terms, above the reactants' complex. None is on the paths above.", "list": [{"between": ["intermediate 1", "an adduct"], "is_a_saddle": true, "energy_kJ_per_mol": -12.2, "changing_bonds_ang": ["O–H 1.26", "O–H 1.18", "O–H 1.54", "O–H 1.03"]}, {"between": ["the reactants' complex", "an adduct"], "is_a_saddle": false, "energy_kJ_per_mol": 1.1, "changing_bonds_ang": ["Si–O 3.37"]}]}, "starts_in_the_search": 8904, "doubts": ["Some of these results are doubtful; see the notes after them."], "series": ["Si(GeH₃)–H, with H or F on the centre, in which what changes is the number of F groups on the centre", "SiH(GeH₃)F–H with each etchant"], "structures_ang": {"the separate cluster": ["F -0.662 1.178 1.840", "Si -0.801 -0.129 0.857", "Ge 0.796 0.071 -0.906", "H -0.567 -1.313 1.717", "H -2.202 -0.131 0.372", "H 0.481 1.301 -1.776", "H 2.213 0.217 -0.321", "H 0.741 -1.195 -1.783"], "the reactants' complex": ["F 0.645 -0.118 2.090", "Si -0.021 1.317 1.643", "Ge 1.279 2.286 -0.110", "H -1.415 1.016 1.248", "O -1.778 0.396 -1.890", "O -1.217 -2.443 1.662", "O -0.947 -1.857 -0.872", "O 1.656 -1.626 -0.897", "H -0.012 2.157 2.865", "H 0.730 3.696 -0.400", "H 2.751 2.402 0.328", "H 1.202 1.448 -1.399", "H -0.976 0.931 -1.985", "H -1.454 -0.487 -1.500", "H -0.566 -1.859 2.078", "H -1.132 -2.235 0.671", "H -1.208 -2.592 -1.446", "H 1.821 -0.714 -1.178", "H 0.642 -1.718 -0.910"], "held point 1": ["F 0.530 1.282 3.146", "Si -0.180 1.161 1.666", "Ge 1.385 2.037 0.086", "H -0.497 -0.272 1.501", "O -1.928 0.709 -1.177", "O -0.406 -1.396 -1.356", "O -1.824 -2.761 0.376", "O 1.897 -1.853 -0.215", "H -1.420 1.966 1.761", "H 1.736 3.487 0.477", "H 2.684 1.207 0.101", "H 0.812 2.037 -1.342", "H -1.412 1.454 -1.514", "H -1.316 -0.098 -1.281", "H -0.449 -1.790 -2.239", "H -1.710 -2.261 1.197", "H -1.280 -2.247 -0.309", "H 2.363 -1.005 -0.196", "H 1.016 -1.657 -0.684"], "intermediate 1": ["F -1.184 -1.981 1.094", "Si 0.298 -0.908 1.351", "Ge 0.921 -1.461 -0.910", "H -0.656 0.185 1.668", "O 1.649 0.266 1.599", "O -2.932 -0.543 -0.472", "O -1.499 1.824 -1.050", "O 1.114 2.177 -0.219", "H 0.740 -1.845 2.422", "H 0.828 -2.982 -1.211", "H 0.020 -0.786 -1.976", "H 2.373 -1.046 -1.278", "H 2.535 -0.107 1.480", "H -2.409 0.268 -0.654", "H -2.347 -1.092 0.091", "H 1.382 1.495 0.458", "H -1.968 2.587 -0.680", "H 1.700 2.022 -0.975", "H -0.565 1.929 -0.737"], "held point 2": ["F 2.578 -2.487 -0.232", "Si 1.382 -1.368 -0.330", "Ge 1.305 -0.239 1.776", "H -0.612 0.877 -0.514", "O 0.063 -2.284 -0.651", "O -1.204 2.672 1.123", "O -0.400 1.077 -2.996", "O -2.211 -0.929 -0.327", "H 1.797 -0.532 -1.480", "H -0.109 -0.298 2.384", "H 2.278 -0.906 2.780", "H 1.722 1.237 1.629", "H -0.838 -1.874 -0.514", "H -0.970 1.949 0.465", "H -0.602 2.511 1.865", "H -2.524 -0.951 0.590", "H -0.485 0.997 -1.997", "H -1.617 -0.099 -0.381", "H 0.447 0.648 -3.191"], "intermediate 2": ["F 1.287 -1.908 1.771", "Si -0.233 -1.783 1.165", "Ge -1.235 0.097 2.253", "H 0.271 0.367 -1.501", "O 1.941 -0.217 -3.316", "O -0.164 -1.678 -0.452", "O -1.942 1.588 -1.314", "O 1.958 1.337 0.137", "H -0.876 -3.071 1.516", "H -0.369 1.367 2.134", "H -2.616 0.399 1.634", "H -1.439 -0.203 3.753", "H 2.777 -0.343 -2.842", "H 0.033 -0.758 -0.918", "H 1.287 0.005 -2.597", "H -1.076 1.098 -1.373", "H -2.343 1.261 -0.494", "H 1.291 0.971 -0.505", "H 1.447 1.472 0.949"], "saddle 1": ["F 1.301 -1.907 1.755", "Si -0.215 -1.790 1.125", "Ge -1.219 0.078 2.240", "H 0.212 0.291 -1.512", "O 2.025 -0.215 -3.276", "O -0.144 -1.665 -0.476", "O -1.979 1.626 -1.270", "O 1.923 1.382 0.105", "H -0.855 -3.073 1.515", "H -0.364 1.359 2.135", "H -2.607 0.395 1.640", "H -1.421 -0.224 3.742", "H 2.799 -0.473 -2.751", "H 0.042 -0.642 -1.005", "H 1.326 -0.038 -2.599", "H -1.146 1.100 -1.347", "H -2.369 1.328 -0.434", "H 1.270 0.979 -0.516", "H 1.422 1.490 0.928"], "the products' complex": ["F 1.863 -0.252 -2.851", "Si 1.004 -0.593 -1.479", "Ge 2.681 -1.041 0.179", "H -0.881 -2.073 1.179", "O 0.052 0.611 -1.080", "O -2.570 0.442 -1.152", "O 0.210 1.636 1.350", "O -2.605 1.501 1.455", "H 0.280 -1.839 -1.865", "H 3.532 -2.293 -0.143", "H 2.049 -1.273 1.572", "H 3.663 0.144 0.328", "H 0.192 1.243 0.424", "H -2.882 1.052 -1.836", "H -1.565 0.502 -1.184", "H -1.629 1.581 1.539", "H 0.631 0.955 1.896", "H -1.308 -1.446 1.122", "H -2.716 1.144 0.545"], "saddle 2": ["F -0.470 0.394 3.148", "Si -0.983 0.601 1.563", "Ge 0.629 2.174 0.780", "H -1.640 0.960 -0.303", "O 1.941 -1.639 0.603", "O 1.414 -1.172 -2.123", "O -1.156 -0.888 -1.500", "O -0.800 -0.990 1.110", "H -2.362 1.058 1.851", "H 1.739 2.523 1.803", "H -0.076 3.498 0.401", "H 1.324 1.650 -0.495", "H 1.854 -1.499 -0.367", "H 0.426 -1.093 -1.987", "H 1.532 -1.966 -2.664", "H -1.943 -1.161 -1.995", "H -1.467 0.199 -0.899", "H 1.032 -1.480 0.928", "H -0.995 -1.167 0.147"]}, "notes_on_the_results": {"doubts": ["The highest point of the climb is held point 2, and no saddle, so the barrier is only a rough one."]}, "run_times": ["search by a learned potential (OrbMol-v2) plus a model of solvation, 4 runs (11 to 19 atoms): 147 to 978 s each on 16 vCPUs (AMD EPYC, Intel Xeon).", "convergence of saddles, with the descents to their ends, by B3LYP-D4 in C-PCM water, in PySCF, 6 runs (19 atoms): 260 to 613 s each on 8 vCPUs (AMD EPYC, Intel Xeon).", "relaxation of the lowest candidates by B3LYP-D4 in C-PCM water, in PySCF, 5 runs (19 atoms): 53 to 256 s each on 8 vCPUs (AMD EPYC, Intel Xeon).", "vibrations by B3LYP-D4 in C-PCM water, in PySCF, 9 runs (19 atoms): 210 to 334 s each on 16 vCPUs (AMD EPYC, Intel Xeon).", "def2-TZVPD single points in PySCF, in four functionals in SMD water, and in ωB97M-V also in C-PCM and a vacuum, 14 runs (2 to 19 atoms): 5 to 488 s each on 4 vCPUs (AMD EPYC, Intel Xeon).", "relaxed scan of a bond by B3LYP-D4 in C-PCM water, in PySCF (19 atoms): 1,812 s on 8 vCPUs (AMD EPYC).", "search by a learned potential (OrbMol-v2) plus a model of solvation, 4 runs (2 to 9 atoms): 10 to 191 s each on 4 vCPUs (AMD EPYC).", "relaxation of the lowest candidates by B3LYP-D4 in C-PCM water, in PySCF, 5 runs (2 to 11 atoms): 12 to 109 s each on 4 vCPUs (AMD EPYC).", "vibrations by B3LYP-D4 in C-PCM water, in PySCF, 5 runs (2 to 11 atoms): 4 to 109 s each on 4 vCPUs (AMD EPYC)."]}